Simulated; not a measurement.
{"material": "amorphous SiO₂/largely crystalline HfO₂ with an oxide layer of Pr, at 3.6×10¹⁴ cations/cm²", "family": "thinner and thicker dipole layers between amorphous silica and largely crystalline hafnia", "design": {"dopant": "Pr", "codopant": null, "share": 50, "cations": 4}, "added_cations_1e14_per_cm2": {"Pr": 3.63}, "method": "Learned potentials made this structure. NEP89 quenched the two films, and PET-MAD relaxed them, and then, with every mass set to 25 u, melted the middle of the stack at 5000 K, held it at 3200 K for 4.5 ps, cooled it to 1400 K in 9 ps and then to 100 K, and relaxed it. r²SCAN in our DFT code at 500 eV (PAW, Γ point, dipole correction) then relaxed it for up to 12 steps, towards 0.12 eV/Å. Atoms tagged 0 stayed where the potentials put them, and those tagged 2 moved as one body. The undoped stacks' and crystalline oxides' values were calculated beforehand in our DFT code, with the same PAW files. A threshold shift is the vacuum step of a blank, which is the same stack with a layer of HfO₂, less this stack's. The learned potential is poor for open 4f shells, so it melted La in place of Pr, and only the DFT relaxation tells the two apart. There Pr is trivalent, with its 4f electrons held in the core, so their levels are left out of the gap. The blank's layer has as many cations as this one. What HSE06 adds to the blank is taken from a blank with eight. No cell was tested for whether bonds still join the silica to the hafnia.", "check_against_measurements": "At this dose the method failed its check. With La, Al and Y, mean shifts from the blank were 0.165 V off, where predicting no shift gives 0.166, though the three came out in the measured order. From the stack with no layer, which wasn't the check's zero, they were 0.05 V off. The measured values were interpolated or scaled from other doses, and the other elements and quantities are unchecked at this one. No measured shift was compared for Pr.", "limits": "There is no silicon channel, gate metal or fixed charge, and the layer was put at the interface by hand. The potentials have no explicit long-range electrostatics. PET-MAD's energies favour large dipoles more than r²SCAN's do, so it probably exaggerates differences between layers. The slab's free faces can set its gap. The melt's height is fixed by an assumed volume for each oxide, which the added thickness mostly repeats.", "note": "This is one small glass. Its step scatters from glass to glass by 0.6 to 1.2 V, depending on the layer, so only the mean of many is a prediction. A state's shares are as our DFT code divides it among the atoms, and another division would give other shares.", "caution": "Some of these results are doubtful; see the notes after them.", "zero_of_the_shifts": "The blank only adds HfO₂ to HfO₂, which should shift nothing, yet its vacuum step lies 0.21 ± 0.05 V from that of the stack with no layer, for an unknown cause. So the zero of these shifts is unsure by about that much, and those from the blank were mostly more negative than the measured ones.", "threshold_shift_of_all_cells_V": {"mean": -0.309, "standard_error": 0.072, "cells": 127, "mean_from_the_stack_with_no_layer": -0.095}, "r2SCAN": {"vacuum_step_hafnia_less_silica_eV": -1.397, "slab_gap_eV": 4.52, "highest_filled_state_shares": {"O": 0.95, "Si": 0.0, "Hf": 0.04, "Pr": 0.0}, "lowest_empty_state_shares": {"O": 0.39, "Si": 0.0, "Hf": 0.61, "Pr": 0.0}, "threshold_shift_V": -0.263, "largest_force_left_eV_per_angstrom": 0.111, "dopants": {"Pr": {"effective_coordination_number": 6.22, "oxygen_bond_angstrom": 2.445, "share_of_its_oxygens_on_Si": 0.33, "share_of_its_oxygens_on_Hf": 0.76}}, "Si_O_Si_bridges": 43, "oxygens_on_one_Si": 10, "O_O_bonds": 0}, "structure_from_the_learned_potentials": {"cell_angstrom": [10.5, 10.5, 28.0], "elements": "O Si O O O O Si O O O Si O O O Si O O Si O Si O Si O O O Si O Si Si O Si Si O O O O Si O O O O O Si O O O O O Si Si Si Si O O O O O O O O Si O O Si Si Si O O Si O Si O O Hf O Hf Hf Hf Hf O Hf O Hf Hf O O Hf O Hf O Hf O Hf O O Hf O O O Hf O Hf O O O O O O O O O O Hf O O O O O O O O O O O Hf Hf Hf O Hf O O Hf O O O O Hf O Hf O Hf O O O O Pr O O Pr Pr Pr O O O", "tags": "0101000010011010010001010111010000100011110111101101010110111110100100111122112212211212121122221111122122211221212221111222122111121211122221211111111111", "positions_angstrom": [[2.121, 7.28, 5.221], [6.282, 8.448, 10.004], [10.264, 1.556, 7.956], [0.996, 6.336, 15.165], [2.691, 8.242, 7.71], [8.355, 8.876, 6.776], [4.831, 10.38, 6.105], [0.05, 10.174, 5.995], [2.404, 9.612, 16.93], [6.27, 8.581, 8.344], [0.687, 0.964, 6.732], [1.119, 7.275, 12.6], [1.235, 2.478, 10.037], [10.127, 7.461, 5.592], [1.03, 8.162, 11.257], [0.096, 8.623, 8.008], [5.405, 4.219, 6.371], [5.98, 5.422, 10.022], [1.073, 3.748, 7.561], [0.381, 2.865, 8.715], [3.674, 9.359, 5.526], [8.757, 4.375, 10.354], [3.021, 3.514, 5.698], [9.522, 5.636, 11.126], [0.8, 4.905, 5.237], [4.941, 4.754, 12.705], [3.684, 5.737, 12.93], [4.138, 10.084, 13.761], [0.868, 6.426, 5.805], [5.117, 4.597, 11.096], [1.425, 3.586, 5.986], [3.498, 0.993, 8.327], [4.831, 1.484, 5.631], [4.603, 10.494, 7.697], [7.435, 9.12, 11.016], [6.742, 6.724, 6.614], [9.913, 8.779, 6.546], [4.023, 2.496, 7.93], [3.409, 0.692, 9.886], [3.596, 1.025, 14.408], [8.841, 10.49, 12.982], [7.335, 4.616, 9.733], [6.857, 8.356, 6.858], [2.821, 2.286, 12.117], [2.409, 3.328, 14.517], [9.626, 3.747, 9.191], [6.349, 6.908, 10.524], [1.055, 6.288, 7.424], [3.384, 2.469, 13.623], [8.697, 9.103, 12.125], [1.317, 7.613, 8.314], [9.92, 1.019, 13.692], [0.813, 2.128, 5.583], [0.346, 0.416, 14.912], [2.126, 0.716, 7.475], [4.351, 0.001, 12.226], [0.383, 1.425, 12.421], [6.137, 9.443, 5.862], [6.259, 5.323, 13.418], [1.312, 7.308, 9.891], [3.658, 9.945, 10.882], [8.773, 3.493, 11.766], [4.821, 3.254, 13.439], [5.452, 5.758, 6.984], [9.882, 4.595, 12.364], [3.242, 7.932, 6.193], [4.287, 6.706, 6.378], [4.773, 8.935, 10.319], [4.372, 2.923, 6.386], [5.309, 5.519, 8.591], [1.293, 2.512, 11.663], [2.221, 9.288, 11.198], [4.359, 9.789, 19.082], [4.406, 5.81, 17.293], [2.574, 3.412, 20.758], [4.325, 4.826, 21.244], [7.828, 5.97, 17.418], [6.108, 3.19, 18.567], [4.324, 10.073, 21.257], [6.079, 5.938, 20.963], [6.066, 8.515, 18.65], [9.573, 3.408, 20.762], [0.824, 4.823, 21.244], [2.476, 8.581, 18.682], [9.168, 2.291, 14.362], [2.574, 0.686, 20.961], [9.684, 8.379, 18.603], [4.323, 8.699, 22.729], [9.558, 6.884, 14.788], [7.821, 3.45, 22.716], [7.942, 0.597, 17.599], [6.599, 1.986, 16.751], [9.575, 2.157, 22.346], [2.574, 8.66, 20.774], [4.321, 3.454, 22.714], [0.826, 10.072, 21.257], [1.978, 1.938, 17.266], [6.138, 7.145, 17.045], [0.793, 9.963, 19.042], [2.545, 6.916, 14.03], [6.09, 4.587, 17.02], [7.826, 4.824, 21.247], [0.824, 6.258, 22.774], [7.89, 7.346, 18.902], [4.325, 1.015, 22.774], [6.072, 3.414, 20.76], [6.072, 8.661, 20.774], [0.777, 4.026, 18.972], [7.791, 4.626, 19.094], [0.825, 1.014, 22.776], [0.827, 3.452, 22.714], [7.835, 9.842, 19.185], [2.575, 7.405, 22.353], [4.412, 4.588, 19.105], [7.83, 6.258, 22.777], [9.574, 0.681, 20.966], [6.077, 0.686, 20.963], [9.604, 5.028, 13.88], [7.764, 2.04, 19.033], [3.172, 8.798, 13.897], [9.063, 4.316, 16.884], [9.576, 5.936, 20.959], [9.573, 8.657, 20.772], [4.325, 6.259, 22.773], [9.399, 3.309, 18.658], [7.823, 10.071, 21.259], [6.075, 2.162, 22.344], [9.403, 7.189, 16.795], [2.713, 3.306, 18.614], [9.781, 1.768, 17.417], [2.76, 4.621, 17.11], [2.576, 2.162, 22.343], [4.106, 7.33, 18.535], [2.573, 5.938, 20.958], [4.004, 6.602, 15.487], [7.785, 6.06, 15.309], [0.741, 0.33, 16.899], [7.825, 1.012, 22.779], [9.576, 7.404, 22.353], [0.825, 8.699, 22.729], [6.076, 7.407, 22.355], [0.913, 7.382, 18.669], [7.82, 8.698, 22.73], [8.536, 7.995, 13.368], [6.363, 9.822, 17.168], [7.399, 3.648, 14.885], [5.453, 9.751, 14.6], [0.865, 3.998, 12.194], [0.807, 3.924, 15.84], [6.055, 7.469, 14.584], [4.413, 0.541, 16.823], [9.468, 9.757, 17.092], [10.056, 8.856, 11.264], [4.418, 2.115, 18.509]]}, "structure_after_r2SCAN": {"cell_angstrom": [10.5, 10.5, 28.0], "elements": "O Si O O O O Si O O O Si O O O Si O O Si O Si O Si O O O Si O Si Si O Si Si O O O O Si O O O O O Si O O O O O Si Si Si Si O O O O O O O O Si O O Si Si Si O O Si O Si O O Hf O Hf Hf Hf Hf O Hf O Hf Hf O O Hf O Hf O Hf O Hf O O Hf O O O Hf O Hf O O O O O O O O O O Hf O O O O O O O O O O O Hf Hf Hf O Hf O O Hf O O O O Hf O Hf O Hf O O O O Pr O O Pr Pr Pr O O O", "tags": "0101000010011010010001010111010000100011110111101101010110111110100100111122112212211212121122221111122122211221212221111222122111121211122221211111111111", "positions_angstrom": [[2.121, 7.28, 5.221], [6.308, 8.493, 9.985], [10.264, 1.556, 7.956], [1.207, 6.62, 15.151], [2.691, 8.242, 7.71], [8.355, 8.876, 6.776], [4.831, 10.38, 6.105], [0.05, 10.174, 5.995], [2.657, 9.985, 16.714], [6.27, 8.581, 8.344], [0.687, 0.964, 6.732], [0.939, 7.485, 12.671], [1.356, 2.47, 9.925], [10.127, 7.461, 5.592], [1.0, 8.265, 11.229], [0.096, 8.623, 8.008], [5.405, 4.219, 6.371], [6.013, 5.474, 10.009], [1.073, 3.748, 7.561], [0.381, 2.865, 8.715], [3.674, 9.359, 5.526], [8.774, 4.45, 10.364], [3.021, 3.514, 5.698], [9.544, 5.775, 11.012], [0.8, 4.905, 5.237], [4.911, 5.014, 12.687], [3.627, 5.978, 12.784], [4.105, 10.314, 13.728], [0.868, 6.426, 5.805], [5.128, 4.715, 11.105], [1.425, 3.586, 5.986], [3.498, 0.993, 8.327], [4.831, 1.484, 5.631], [4.603, 10.494, 7.697], [7.442, 9.27, 10.925], [6.742, 6.724, 6.614], [9.913, 8.779, 6.546], [4.023, 2.496, 7.93], [3.417, 0.679, 9.874], [3.652, 1.294, 14.336], [8.921, 10.71, 12.805], [7.343, 4.616, 9.741], [6.857, 8.356, 6.858], [2.942, 2.438, 11.991], [2.211, 3.476, 14.264], [9.64, 3.714, 9.261], [6.45, 6.956, 10.482], [1.055, 6.288, 7.424], [3.365, 2.705, 13.531], [8.746, 9.327, 11.967], [1.317, 7.613, 8.314], [9.992, 1.227, 13.573], [0.813, 2.128, 5.583], [0.493, 0.599, 14.71], [2.126, 0.716, 7.475], [4.412, 0.102, 12.18], [0.434, 1.68, 12.312], [6.137, 9.443, 5.862], [6.229, 5.625, 13.365], [1.309, 7.347, 9.907], [3.696, 9.965, 10.886], [8.843, 3.69, 11.842], [4.764, 3.566, 13.493], [5.452, 5.758, 6.984], [10.049, 4.786, 12.249], [3.242, 7.932, 6.193], [4.287, 6.706, 6.378], [4.795, 8.917, 10.358], [4.372, 2.923, 6.386], [5.309, 5.519, 8.591], [1.415, 2.674, 11.531], [2.276, 9.283, 11.218], [4.609, 10.186, 18.835], [4.658, 6.193, 17.064], [2.825, 3.832, 20.517], [4.576, 5.246, 21.003], [8.079, 6.36, 17.17], [6.352, 3.592, 18.336], [4.575, 10.493, 21.016], [6.33, 6.358, 20.722], [6.321, 8.914, 18.409], [9.824, 3.828, 20.521], [1.075, 5.243, 21.003], [2.714, 8.956, 18.45], [9.165, 2.393, 14.315], [2.825, 1.106, 20.72], [9.915, 8.766, 18.365], [4.574, 9.119, 22.488], [9.825, 7.168, 14.51], [8.071, 3.87, 22.475], [8.191, 0.994, 17.345], [6.808, 2.391, 16.53], [9.826, 2.577, 22.104], [2.825, 9.08, 20.533], [4.572, 3.874, 22.473], [1.076, 10.491, 21.016], [2.263, 2.281, 17.072], [6.387, 7.529, 16.801], [1.042, 10.347, 18.808], [2.665, 7.216, 13.973], [6.326, 4.98, 16.78], [8.077, 5.244, 21.006], [1.075, 6.678, 22.533], [8.128, 7.739, 18.668], [4.576, 1.435, 22.533], [6.322, 3.833, 20.519], [6.323, 9.081, 20.533], [1.02, 4.386, 18.637], [8.032, 5.032, 18.869], [1.076, 1.433, 22.534], [1.078, 3.872, 22.473], [8.091, 10.251, 18.946], [2.826, 7.824, 22.112], [4.669, 4.998, 18.872], [8.081, 6.677, 22.536], [9.825, 1.1, 20.725], [6.328, 1.106, 20.722], [9.905, 5.226, 13.778], [7.997, 2.421, 18.798], [3.011, 9.146, 13.848], [9.223, 4.637, 16.672], [9.827, 6.356, 20.718], [9.824, 9.077, 20.531], [4.575, 6.679, 22.532], [9.613, 3.672, 18.45], [8.074, 10.491, 21.018], [6.326, 2.581, 22.103], [9.616, 7.579, 16.528], [2.988, 3.664, 18.39], [10.075, 2.157, 17.218], [3.078, 4.935, 16.853], [2.826, 2.582, 22.102], [4.353, 7.722, 18.295], [2.824, 6.358, 20.717], [4.212, 6.975, 15.26], [8.055, 6.361, 15.06], [0.993, 0.689, 16.669], [8.076, 1.432, 22.538], [9.827, 7.824, 22.112], [1.076, 9.119, 22.488], [6.327, 7.827, 22.114], [1.147, 7.764, 18.425], [8.071, 9.118, 22.489], [8.586, 8.235, 13.202], [6.633, 10.212, 16.94], [7.578, 3.978, 14.732], [5.398, 9.95, 14.584], [0.993, 4.212, 11.86], [1.0, 4.334, 15.852], [6.328, 7.782, 14.394], [4.642, 0.905, 16.658], [9.706, 10.146, 16.888], [10.082, 9.039, 11.091], [4.684, 2.504, 18.339]]}, "notes_on_the_results": {"known_limit": "Where our DFT code holds a lanthanide's 4f shell in the core, it uses pslibrary's PAW files with an added f projector. That projector was set by agreement with VASP, so a repeat in VASP isn't wholly independent. "}, "run_times": ["melt and quench of 2 cells with the learned potential PET-MAD, 64 runs (154 atoms): 2,975 to 7,373 s each on 4 vCPUs (AMD EPYC, Intel Xeon).", "r²SCAN relaxation in our DFT code, 128 runs (154 atoms): 126 to 710 s each on 16 vCPUs (AMD EPYC, Intel Xeon).", "HSE06 single point in our DFT code, 4 runs (154 atoms): 412 to 942 s each on 16 vCPUs (AMD EPYC, Intel Xeon)."]}